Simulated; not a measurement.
{"formula": "Cu2Al2TeS3", "space_group": "C2", "property": "orbital make-up of the electronic states", "method": {"name": "r²SCAN, with Löwdin's projections of the states", "program": "our DFT code", "known_error": "In our tests on 61 crystals, our DFT code and VASP agreed within 0.05 eV on a centre and 1 point on a share nine times in ten, but another choice of orbitals often changes a share by 10 to 60% of itself, and typically moves a centre by 0.1 eV, or by 0.3 for an early metal's d and 0.7 for a metal's p."}, "notes": ["Our DFT code projects the states on free atoms' orbitals, made orthogonal by Löwdin's method, and our own script averages over energy, so counts and shares are approximate.", "A shell's centre is the mean energy of the middle 80% of its filled states, over all its element's atoms, and its marks are the means around their 10% and 90% points. Its count includes its share of the bonds, so a formally empty shell has one too.", "Energies are from the valence-band top, and states are counted down to −12 eV, or −17 for Al 3p, Te 5s, Te 5p and S 3p. A shell may have gaps between its marks, so its centre is a mean and needn't be a level. Weight in a distant band can pull a mark far out, and the centre too.", "The shares of the highest filled and the lowest empty state are means over any states that are degenerate with them. Those within 0.3 eV can differ, since a flatter band nearby can outweigh that state.", "These states are calculated without spin–orbit coupling, which would split Te 5p.", "The remaining notes are on the crystal's structure and ground state.", "r²SCAN puts Cu's and Ag's filled d levels too high, so such a compound's gap is typically 0.6 to 1.1 eV too narrow, and can close."], "caution": "Some of these results are doubtful; see the notes after them.", "structure": {"cell": {"a": 12.073, "b": 5.477, "c": 5.485, "beta": 116.09}, "sites": [["Cu", "4c", 0.1373, 0, 0.8612], ["Al", "4c", 0.1321, 0.5441, 0.4006], ["Te", "2a", 0, 0.2658, 0], ["S", "2b", 0, 0.7727, 0.5], ["S", "4c", 0.25, 0.2785, 0.7402]], "relaxed_in": "r²SCAN", "starting_structure": "a calculated one from the Open Quantum Materials Database"}, "values": {"filled_shells": {"Cu 3d": {"electrons_per_atom": 9.8, "centre_eV": -1.68, "lower_mark_eV": -3.5, "upper_mark_eV": -0.6}, "Al 3p": {"electrons_per_atom": 1.7, "centre_eV": null, "lower_mark_eV": null, "upper_mark_eV": -1.9}, "Te 5s": {"electrons_per_atom": 1.7, "centre_eV": -11.52, "lower_mark_eV": -11.7, "upper_mark_eV": -7.5}, "Te 5p": {"electrons_per_atom": 4.6, "centre_eV": -2.9, "lower_mark_eV": -5.6, "upper_mark_eV": -0.4}, "S 3p": {"electrons_per_atom": 4.8, "centre_eV": -4.34, "lower_mark_eV": -6.4, "upper_mark_eV": -1.4}}, "shares_within_0.3_eV_of_the_valence_band_top_percent": {"Cu 3d": 48, "S 3p": 23, "Te 5p": 23, "Al 3p": 2, "the rest": 4}, "shares_within_0.3_eV_of_the_conduction_band_bottom_percent": {"Al 3p": 31, "S 3p": 6, "Cu 3d": 4, "Te 5p": 1, "the rest": 58}, "shares_of_the_highest_filled_state_percent": {"Cu 3d": 49, "S 3p": 36, "Te 5p": 12, "the rest": 3}, "shares_of_the_lowest_empty_state_percent": {"Al 3p": 28, "Cu 3d": 4, "S 3p": 3, "Te 5s": 1, "the rest": 65}}, "ground_state": {"method": "r²SCAN", "program": "our DFT code", "energy_above_hull_meV_per_atom": 46, "magnetic_order": "none"}, "notes_on_the_results": {"notes": ["Part of Al 3p lies far down, among the s bands, which pull its lower mark down to −14.1 eV, and can pull its centre too, which comes out at −6.89 eV, so neither is given as a value.", "The rest of the states lies in shells that aren't named, such as most elements' outer s, or in no orbital, as between the atoms. At the conduction-band bottom it is so large that the named shells are a poor description. Most metals' empty p shells aren't projected on, so their neighbours' counts and shares take in part of that weight."]}, "run_times": {"this_property": ["Our DFT code, r²SCAN single point with density of states (8 atoms, 5×5×5 k-mesh, 1,584-point k-mesh for the density of states): 24 s on 16 vCPUs (AMD EPYC)."]}}